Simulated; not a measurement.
{"formula": "Pt3Au2In8", "space_group": "Cmmm", "property": "electric field gradients and quadrupole couplings", "method": {"name": "r²SCAN", "program": "dft", "known_error": "These runs use's own PAW data, which differ from the ground state's."}, "notes": ["The gradients are for atoms at rest. Vzz is the tensor's principal value of largest size. A coupling is the size of eQVzz/h, for the isotope's tabulated quadrupole moment Q (Stone, IAEA, INDC(NDS)-0833, 2021). A site's number counts its element's sites in the structure's order.", "Spin–orbit coupling is left out, which can move the gradients at and beside Pt, Au and In. In our tests it moved some heavy elements' by next to nothing, and Bi's in Bi₂Se₃ by over half."], "caution": "Some of these results are doubtful; see the notes after them.", "structure": {"cell": {"a": 9.245, "b": 13.057, "c": 4.607}, "sites": [["Pt", "2a", 0, 0, 0], ["Pt", "4h", 0.2536, 0, 0.5], ["Au", "4i", 0, 0.254, 0], ["In", "4j", 0, 0.1264, 0.5], ["In", "4j", 0, 0.3798, 0.5], ["In", "8p", 0.246, 0.3768, 0]], "relaxed_in": "r²SCAN", "starting_structure": "a calculated one from the Alexandria database"}, "values": {"sites": {"Pt1": {"Vzz_1e21_V_per_m2": -4.78, "asymmetry": 0.33}, "Pt2": {"Vzz_1e21_V_per_m2": -6.06, "asymmetry": 0.3}, "Au": {"Vzz_1e21_V_per_m2": 6.96, "asymmetry": 0.09, "Vzz_axis": "along b", "isotope": "197Au", "quadrupole_coupling_size_MHz": 92.1, "highest_NQR_line_MHz": 46.1}, "In1": {"Vzz_1e21_V_per_m2": 5.99, "asymmetry": 0.46, "isotope": "115In", "quadrupole_coupling_size_MHz": 112, "highest_NQR_line_MHz": 18.3}, "In2": {"Vzz_1e21_V_per_m2": -6.26, "asymmetry": 0.94, "isotope": "115In", "quadrupole_coupling_size_MHz": 117, "highest_NQR_line_MHz": 18.0}, "In3": {"Vzz_1e21_V_per_m2": 7.47, "asymmetry": 0.69, "isotope": "115In", "quadrupole_coupling_size_MHz": 139, "highest_NQR_line_MHz": 22.3}}}, "ground_state": {"method": "r²SCAN", "program": "dft", "energy_above_hull_meV_per_atom": 84, "magnetic_order": "none"}, "notes_on_the_results": {"notes": ["At Au, a coarser mesh of k-points changes the gradient by 11%.", "By Löwdin's projections in the DFT code, Au's d orbitals hold 9.61 electrons, and dxy + dx²−y² − (dxz + dyz)/2 − dz² is 0.00, with z along the axis of Vzz. These counts move charge from anions to cations, so they compare only between sites with like neighbours, and to about 0.03 electron. A positive imbalance makes Vzz more positive, but uneven p orbitals, which aren't counted, often outweigh it.", "The gradient at Pt1 and Pt2 is what is left of large parts that cancel.", "The gradient at Au is less sure than the known error says. Those of linear gold(I) were 11 to 38% too small, and those of square-planar gold(III) up to 1.9 mm/s off, most of all where the measured one is near zero.", "At Pt1, Pt2, In1, In2 and In3, a coarser mesh of k-points may change the gradient by up to a quarter, or by 0.04 × 10²¹ V/m² where it is small.", "We haven't compared a gradient at Pt1 and Pt2 with measurement, so the known error doesn't cover it.", "Where the asymmetry is near 1, Vzz's sign and axis say little."]}, "run_times": {"this_property": ["r²SCAN single point with electric field gradients (13 atoms, 704 k-points): 4.7 min on 4 vCPUs (Intel Xeon).", "r²SCAN single point with electric field gradients on a coarser k-mesh as a check (13 atoms, 336 k-points): 52 s on 4 vCPUs (Intel Xeon).", "r²SCAN single point (13 atoms, 324 k-points): 9 s on 16 vCPUs (AMD EPYC).", "Together these used 25 vCPU-minutes."]}}